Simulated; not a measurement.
{"formula": "Ba2NiRhSn4", "space_group": "Amm2", "property": "electric field gradients and quadrupole couplings", "method": {"name": "r²SCAN", "program": "our DFT code", "known_error": "In our tests on 74 crystals, 83 quadrupole couplings of various elements lay typically 10% from the measured ones, and within 25% four times in five, though small ones can be far off."}, "notes": ["The gradients are for atoms at rest. Vzz is the tensor's principal value of largest size. A coupling is the size of eQVzz/h, for the isotope's tabulated quadrupole moment Q (Stone, IAEA, INDC(NDS)-0833, 2021). A site's number counts its element's sites in the structure's order.", "Spin–orbit coupling is left out, which can move the gradients at and beside Sn. In our tests it moved some heavy elements' by next to nothing, and Bi's in Bi₂Se₃ by over half.", "The gradient at Ni is less sure than the known error says. In our repeats of gradients over 0.3 × 10²¹ V/m² that passed our other checks, our DFT code's and VASP's sizes differed by over a quarter at 17 of 48 sites of Ni and 12 of 44 of Ir, against 4% of all others."], "caution": "Some of these results are doubtful; see the notes after them.", "structure": {"cell": {"a": 7.61, "b": 4.336, "c": 12.818}, "sites": [["Ba", "2a", 0, 0, 0], ["Ba", "2b", 0.5, 0, 0.1013], ["Ni", "2a", 0, 0, 0.2705], ["Rh", "2b", 0.5, 0, 0.8313], ["Sn", "4c", 0.1933, 0, 0.719], ["Sn", "4c", 0.2988, 0, 0.3801]], "relaxed_in": "r²SCAN", "starting_structure": "a calculated one from the Open Quantum Materials Database"}, "values": {"sites": {"Ba1": {"Vzz_1e21_V_per_m2": 8.2, "asymmetry": 0.65, "Vzz_axis": "along a", "isotope": "137Ba", "quadrupole_coupling_size_MHz": 46.8, "highest_NQR_line_MHz": 25.0}, "Ba2": {"Vzz_1e21_V_per_m2": -11.0, "asymmetry": 0.66, "Vzz_axis": "along c (towards a neighbouring Rh)", "isotope": "137Ba", "quadrupole_coupling_size_MHz": 62.5, "highest_NQR_line_MHz": 33.5}, "Ni": {"Vzz_1e21_V_per_m2": 1.5, "asymmetry": 0.07, "isotope": "61Ni", "quadrupole_coupling_size_MHz": 5.89, "highest_NQR_line_MHz": 2.95}, "Rh": {"Vzz_1e21_V_per_m2": -3.12, "asymmetry": 0.13}, "Sn1": {"Vzz_1e21_V_per_m2": 5.14, "asymmetry": 0.45}, "Sn2": {"Vzz_1e21_V_per_m2": 10.0, "asymmetry": 0.12}}}, "ground_state": {"method": "r²SCAN", "program": "our DFT code", "energy_above_hull_meV_per_atom": 16, "magnetic_order": "none"}, "notes_on_the_results": {"notes": ["At Ni, Rh, Sn1 and Sn2, a coarser mesh of k-points may change the gradient by up to a quarter, or by 0.04 × 10²¹ V/m² where it is small."]}, "run_times": {"this_property": ["Our DFT code, r²SCAN single point with electric field gradients, 2 runs (8 atoms): 25 s (900 k-points) and 49 s (1,920 k-points) on 16 vCPUs (AMD EPYC)."]}}